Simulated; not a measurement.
{"formula": "BaIr2Si2", "space_group": "P2_1/c", "property": "vacancy", "of": {"defect": "Ba vacancy", "charge": 0}, "method": {"name": "r²SCAN supercell, relaxed in a fixed cell", "program": "dft", "known_error": "In 25 pure metals the vacancy's energy was 0.3 eV from the measured one on average and up to 1.1 eV off; no alloy or metallic compound was checked, and of magnetic compounds only two oxides, whose O vacancies were 0.3 and 0.9 eV too high."}, "notes": ["It is in a supercell of 60 atoms that repeats every 10.2 Å.", "In the compound the chemical potential of Ba is at most its element's, and wherever it is lower, the vacancy costs less by as much.", "The values leave out spin–orbit coupling."], "values": {"formation_energy_with_its_atom_put_in_its_element_eV": 3.7, "the_same_with_no_atom_moved_eV": 3.92, "element_as": "bcc Ba (space group Im-3m)", "change_of_net_moment_muB": 0.0}, "structure": {"cell": {"a": 7.922, "b": 6.726, "c": 7.725, "beta": 91.83}, "sites": [["Ba", "4e", 0.2345, 0.1175, 0.497], ["Ir", "4e", 0.1377, 0.6671, 0.6705], ["Ir", "4e", 0.3788, 0.6046, 0.3858], ["Si", "4e", 0.0736, 0.5801, 0.3718], ["Si", "4e", 0.4366, 0.6489, 0.6864]], "relaxed_in": "r²SCAN", "starting_structure": "a calculated one from the Materials Project"}, "ground_state": {"method": "r²SCAN", "program": "dft", "energy_above_hull_meV_per_atom": 0, "magnetic_order": "none"}, "notes_on_the_results": {"notes": ["Relaxing moves the nearest atoms: 7 Ir by under 0.01 Å on average; 8 Si by between 0.12 Å inwards and 0.01 Å outwards.", "A learned potential (PET-OMat) gave DFT its first guess, and found no other low minimum by pushing the atoms around this vacancy."]}, "run_times": {"this_property": ["The learned potential PET-OMat, relaxations of a supercell with a vacancy (59 atoms, 1 defect position): 35 s on 16 vCPUs (Intel Xeon).", "r²SCAN relaxation in a fixed cell, 2 runs (18 k-points): 70 s (59 atoms, 4 steps) and 78 s (60 atoms, 5 steps) on 16 vCPUs (Intel Xeon).", "r²SCAN single point, 5 runs: from 53 s (59 atoms, 18 k-points) to 6.5 min (59 atoms, 144 k-points) on 16 vCPUs, summing to 13 min.", "r²SCAN single point (20 atoms, 54 k-points): 27 s on 4 vCPUs (Intel Xeon).", "Together these used 4.3 vCPU-hours.", "Its runs, timed or not, include those on the perfect crystal, but not any shared ones behind its element's energy."]}}